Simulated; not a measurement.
{"formula": "SrPt2Ge2", "space_group": "I4/mmm", "property": "Bader charges", "method": {"name": "r²SCAN, with Bader's analysis of the density", "program": "our DFT code", "known_error": "In our tests on over 100 crystals, our DFT code's and VASP's mean charges of an element differed by 0.01 e in the median, and by about 0.3 e at most, in perchlorates, where our DFT code's match a calculation with all the electrons."}, "notes": ["Sites are numbered by element in the order of the structure's list, and are given only where an element's atoms differ by 0.05 e or more.", "A Bader charge is not an oxidation state: in a salt it's usually smaller, and in an alloy it also counts how the atoms share the space.", "Our own script averages the atoms' charges, and gives any maximum of the density on a bond between two like atoms of a non-metal or metalloid to those atoms.", "Electrons between the atoms, as in an electride, count as an atom's unless the density has a maximum there.", "The values leave out spin–orbit coupling."], "values": {"mean_charges_e": {"Sr": 1.44, "Pt": -0.99, "Ge": 0.27}, "charges_of_unlike_sites_e": {"Pt1": -1.22, "Pt2": -0.87, "Ge1": 0.33, "Ge2": 0.31, "Ge3": 0.17}, "mean_basin_volumes_Å3": {"Sr": 17.8, "Pt": 23.8, "Ge": 17.0}}, "structure": {"cell": {"a": 4.403, "c": 30.758}, "sites": [["Sr", "2a", 0, 0, 0], ["Sr", "4e", 0, 0, 0.3319], ["Pt", "4e", 0, 0, 0.2097], ["Pt", "8g", 0, 0.5, 0.0844], ["Ge", "4d", 0, 0.5, 0.25], ["Ge", "4e", 0, 0, 0.1268], ["Ge", "4e", 0, 0, 0.4548]], "relaxed_in": "r²SCAN", "starting_structure": "a calculated one from the Materials Cloud three-dimensional crystals database, as copied in the data set Massive Atomic Diversity"}, "ground_state": {"method": "r²SCAN", "program": "our DFT code", "energy_above_hull_meV_per_atom": 33, "magnetic_order": "none"}, "notes_on_the_results": {"notes": ["The remaining notes are on the crystal's structure and ground state.", "The crystal lies 33 meV per atom above another structure of this formula, one built by analogy with a form of CaPt₂Ge₂, in space group P2_1/c."]}, "run_times": {"this_property": ["Our DFT code, r²SCAN single point with Bader charges (15 atoms, 288 k-points): 48 s on 4 vCPUs (AMD EPYC)."]}}